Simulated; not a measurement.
{"formula": "AgCu2PS4", "space_group": "I-42m", "property": "point defect", "of": {"defect": "N on S's site"}, "method": {"name": "r²SCAN supercell at one k-point, searched from several starting structures in PBEsol, corrected for its size, and set against HSE06's band edges", "program": "VASP 6.6.1, with our DFT code for the band edges and the permittivity, and pydefect 0.10.1 for the correction", "known_error": "Twenty-four acceptors' levels were 0.26 eV from measured ones on average, and mostly too deep; formation energies were 0.5 eV off for Schottky and Frenkel pairs, nearly all in halides, and a like calculation of neutral oxygen vacancies was 0.8 eV off."}, "notes": ["Charges from +1 to −1 were calculated, in a supercell of 48 atoms whose images lie 10.0 Å apart. There, at one mean-value k-point, away from Γ, VASP relaxed nine defect structures with PBEsol, and then, with r²SCAN, the best at each charge that the defect held. A relaxation stops, often at its first step in the second functional, once it is predicted to gain under 4 meV more in the first or 8 meV in the second, and that gain is counted. One that runs out of steps may have up to 50 meV left. The size correction (after Kumagai and Oba) uses a static permittivity of 9.8 to 10.0 by axis.", "N₂ is taken as no richer than at 1000 K and 1 bar, and all else is at 0 K.", "The remaining notes are on the crystal's structure and ground state.", "r²SCAN puts Cu's and Ag's filled d levels too high, so such a compound's gap is typically 0.6 to 1.1 eV too narrow, and can close."], "caution": "Some of these results are doubtful; see the notes after them.", "structure": {"cell": {"a": 5.503, "c": 9.73}, "sites": [["Ag", "2a", 0, 0, 0], ["Cu", "4d", 0, 0.5, 0.25], ["P", "2b", 0, 0, 0.5], ["S", "8i", 0.2139, 0.2139, 0.3722]], "relaxed_in": "r²SCAN", "starting_structure": "a calculated one from the Alexandria database"}, "values": {"host_band_gap_eV": 2.53, "stable_charges": [0, -1], "further_charges_may_be_stable": true, "transition_levels": [{"charges": "0/-1", "above_valence_band_eV": null, "below_conduction_band_eV": null}], "formation_energy_with_fermi_level_at_valence_band_top_eV": {"+1": 2.92, "0": null, "-1": 2.86}, "formation_energy_with_fermi_level_in_mid_gap_eV": 1.59, "growth_for_these_energies": {"favours_the_defect": "most", "chemical_potentials_from_elements_at_0_K_eV": {"N": -1.03, "S": -0.5}, "in_equilibrium_with": ["elemental Ag", "N₂ gas at 1000 K and 1 bar", "solid Ag₃PS₄ from the Materials Project", "solid Cu₃PS₄ from the Materials Project", "solid Cu₂P₇ from the Materials Project"]}, "unpaired_electrons": {"0": 1, "-1": 0}}, "ground_state": {"method": "r²SCAN", "program": "our DFT code", "energy_above_hull_meV_per_atom": 0, "magnetic_order": "none"}, "notes_on_the_results": {"notes": ["Aligned by the mean electrostatic potential, HSE06's valence-band top lies 0.70 eV below r²SCAN's, and its conduction-band bottom 0.19 eV above r²SCAN's, whose gap is 1.65 eV with the supercell's settings. Unless it is said below, a deep level stays put while those edges move, so its depth changes by that edge's shift.", "It isn't clear whether one of its orbitals shifts with a band edge from r²SCAN to HSE06, which leaves its acceptor level (between 0.53 and 0.89 eV above the valence-band top) unsettled.", "At a charge of −1, it has 1 P at 1.58 Å, 2 Cu at 1.99 Å and 1 Ag at 2.29 Å, where S had 1 P at 2.08 Å, 2 Cu at 2.30 Å and 1 Ag at 2.55 Å, and lies 0.3 Å off the site. At a charge of 0, with one unpaired electron and 37% of the atoms' spin on two Cu, it has 1 P at 1.58 Å, 2 Cu at 1.93 Å and 1 Ag at 2.36 Å, where S had 1 P at 2.08 Å, 2 Cu at 2.30 Å and 1 Ag at 2.55 Å, and lies 0.3 Å off the site.", "At a charge of 0 the defect can capture an electron from the conduction-band bottom, which frees 1.64 eV. Its luminescence isn't settled, since its level (0/−1) turns on whether one of its orbitals moves with a band edge, which is in doubt, so these numbers are only for information. The atoms then move, by 4.4 amu^½ Å in mass-weighted distance, and give 0.13 eV to phonons, so the emission peaks at 1.51 eV. Of that relaxation, 0.05 eV is the correction for the cell's size, mostly for the ions' polarisation beyond it. The motion and its forces are only those within the cell. By the forces that set off that motion, the phonons' mean energy is 35 meV, and so the Huang–Rhys factor is 3.8. That makes the band 0.16 eV wide at half its height in the cold, and 0.21 eV at 300 K. The two states' parabolas cross 4.3 eV up, which is the classical barrier to capture without light. Any error in HSE06's gap passes into these energies.", "These numbers aren't settled, and are only for information. With the Fermi level at the valence-band top, the formation energy came out at 1.97 eV at a charge of 0. Counted from the valence-band top, the runs put the level (0/−1) at 0.89 eV.", "At a charge of +1, where it isn't stable, the last carriers may be the band's own, which only so small a cell holds near the defect. Only the nearest neighbours are listed, so longer bonds may be left out. HSE06 often makes so wide a gap too narrow, by a few tenths of an eV or, in the widest, by over 2 eV, so levels may lie further from one edge or both than is given, and one just inside the true gap may be missed. The edges' error also passes into the formation energies of charged states, and of those with a shallow or localised carrier.", "Another form of this crystal is 2 meV per atom lower, so this one may be unstable to a distortion that this supercell can't hold."]}, "run_times": {"this_property": ["Our DFT code, r²SCAN single point (8 atoms, 75 k-points): 4 s on 4 vCPUs (AMD EPYC).", "Our DFT code, HSE06 single point with band energies (8 atoms, 75 k-points, bands at 3 k-points): 39 s on 16 vCPUs (AMD EPYC).", "Our DFT code, r²SCAN single point with band energies (8 atoms, 147 k-points, bands at 4 k-points): 10 s on 4 vCPUs (AMD EPYC).", "Our DFT code, r²SCAN DFPT Γ-point phonons, permittivity and Born charges with their ground state (8 atoms, 5×5×5 k-mesh, further k-points of its own for the field's response): 34 s on 16 vCPUs (AMD EPYC).", "pydefect, finite-size charge corrections, 14 runs: 1 to 7 s each on 4 vCPUs (AMD EPYC), summing to 34 s.", "Its runs, timed or not, include those on the perfect crystal, and any on an element, but not those behind its hull of competing phases."]}}